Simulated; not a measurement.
{"conductor": "Ta (bcc)", "space_group": "Im-3m (229)", "shape": "a free-standing (110) film", "atoms_in_the_bare_cut's_repeat": "Ta5", "cover_on_the_upper_face": "O", "nominal_thickness_nm_at_r²SCAN's_lattice": 1.17, "series": ["The (110) films of Ta (bcc), with O on the upper face", "Covers on the 1.17 nm (110) film of Ta (bcc)"], "about": "The ballistic conductance counts the channels that are open along the current, with the atoms at rest. It's the most that this perfect periodic structure could pass, with ideal contacts, and isn't a resistivity: a real line conducts far less once it's longer than a mean free path, and roughness can scatter its surface's states most.", "method": "Plane-wave PAW DFT in VASP, in r²SCAN, PBEsol, RPBE and PBEsol+SOC, at 450 eV, with the datasets O and Ta_pv, about 13 Å of vacuum and no dipole correction. The structure is r²SCAN's, and in PBEsol and RPBE it's scaled evenly to that method's own bulk volume, without being relaxed again. PBEsol+SOC adds spin–orbit coupling to PBEsol's converged potential, without further self-consistency. The self-consistent run, which gives the work function, has a Gaussian smearing of 0.06 eV, and k-points that span 60 Å or more. In its fixed potential we took the bands and their slopes at 140 k-points in r²SCAN. Our own script then continued each level linearly across its cell of that mesh, found the chemical potential at 300 K, and averaged the number of open channels over the electrons' energies. The bulk's values are calculated likewise, along the same direction. The nominal thickness is that of a layer that holds the conductor's atoms at the bulk's mean volume for an atom. The adsorption energy is over the bare film and half of a molecule of O2, at 0 K and with no zero-point energy, so a negative one binds. 1 fΩ m² is 10⁻¹⁵ Ω m², and one quantum is 77.5 µS.", "structure_found_by": "It's a flat cut through the crystal. It keeps r²SCAN's bulk lattice along its plane, in the shortest repeat. PBEsol relaxed all its atoms, both as cut and from a shaken start with no symmetry. The shaken one ended no lower, to within 4 meV, so r²SCAN then relaxed the other. Longer repeats and other packings weren't searched, so it needn't be the lowest form, and a real film might reconstruct or break up. One O atom in each 2 of those repeats was then set on the upper face at 6 places in turn, and the whole film was shaken and relaxed in PBEsol. Those ended up to 0.00 eV apart, and r²SCAN relaxed the lowest, in any symmetry that it nearly had and that cost it no energy. Other coverages, other orders and starts beneath the face weren't tried. The cover has one atom in every 2 repeats of the bare film, or 6.5 per nm². It's perfectly ordered, so it changes the bands but scatters nothing. Its atoms lie 3.3 Å apart, in rows that are 4.7 Å apart and run at 55° to [1-1-1] and 0° to [001]. r²SCAN's relaxation has 0.1 eV of smearing, and k-points that span 40 Å or more. With those it also tried a start with parallel moments and one with mixed signs. No moment of 0.1 μB stayed that lowers the cell by 3 meV, so the final runs start with no spin.", "tests": "Our sums gave free electrons' exact conductance within 1% in one, two and three dimensions, but they can miscount at a node or a small gap, usually upwards, unless the mesh there is very fine. Several metals' bulk conductances are within about 1% of those that a second code, our DFT code, gave by another method, and CoSi's and CuAl2's within 3%. A finer mesh moved most tested bulks' by at most about 1%. In seven films, of Cu, Ru, Mo, NiAl, MoP, CoSi and NbAs, a cutoff of 600 eV, 5 Å more vacuum, denser k-points or a finer mesh for the bands moved r²SCAN's conductance by at most 1.1%, its excess energy by 0.4% and its work function by 0.03 eV (0.7%). ", "lab_check": "The conductance hasn't been checked against measurements. The work functions missed our check, on 24 clean faces of ten elements, in films of 1.5 nm or more, against Derry, Kern and Worth's recommended values (as arXiv:1902.07811 quotes them). On average r²SCAN's were 0.28 eV (5.9%) off, PBEsol's 0.20 eV (4.2%) and RPBE's 0.41 eV (8.7%), mostly too low, where our mark was 5%. Their changes between faces were 38 to 43% off, against a mark of 35%, though about 89% had the right sign.", "results": {"r²SCAN": {"ballistic_conductance_along": {"[1-1-1]": {"in_quanta_of_2e2_over_h_per_nm_of_width": 15.0, "per_area_of_the_cross_section_per_fOhm_m2": 0.996, "the_bulk's_per_fOhm_m2": 1.71, "over_the_bulk's": 0.584, "over_the_bare_film's": 0.81, "quanta_with_the_chemical_potential_shifted_by_eV": {"-0.2": 15.5, "-0.1": 15.3, "+0.1": 14.3, "+0.2": 14.1}, "conductivity_over_the_bulk's_if_all_states_had_one_lifetime": 0.334}, "[001]": {"in_quanta_of_2e2_over_h_per_nm_of_width": 20.4, "per_area_of_the_cross_section_per_fOhm_m2": 1.35, "the_bulk's_per_fOhm_m2": 1.76, "over_the_bulk's": 0.767, "over_the_bare_film's": 0.875, "quanta_with_the_chemical_potential_shifted_by_eV": {"-0.2": 20.7, "-0.1": 20.4, "+0.1": 19.3, "+0.2": 19.0}, "conductivity_over_the_bulk's_if_all_states_had_one_lifetime": 0.589}}, "density_of_states_at_the_chemical_potential_per_eV_and_atom_of_the_conductor": 1.22, "the_bulk's_density_of_states": 1.22, "mean_of_the_two_faces'_work_functions_eV": 4.77, "adsorption_energy_eV_per_atom": -5.03}, "PBEsol": {"lengths_scaled_by": 0.992, "ballistic_conductance_along": {"[1-1-1]": {"in_quanta_of_2e2_over_h_per_nm_of_width": 15.5, "per_area_of_the_cross_section_per_fOhm_m2": 1.03, "the_bulk's_per_fOhm_m2": 1.8, "over_the_bulk's": 0.574, "over_the_bare_film's": 0.775, "quanta_with_the_chemical_potential_shifted_by_eV": {"-0.2": 15.6, "-0.1": 15.7, "+0.1": 15.2, "+0.2": 14.6}, "conductivity_over_the_bulk's_if_all_states_had_one_lifetime": 0.319}, "[001]": {"in_quanta_of_2e2_over_h_per_nm_of_width": 21.0, "per_area_of_the_cross_section_per_fOhm_m2": 1.4, "the_bulk's_per_fOhm_m2": 1.85, "over_the_bulk's": 0.757, "over_the_bare_film's": 0.836, "quanta_with_the_chemical_potential_shifted_by_eV": {"-0.2": 20.6, "-0.1": 21.0, "+0.1": 20.4, "+0.2": 19.0}, "conductivity_over_the_bulk's_if_all_states_had_one_lifetime": 0.565}}, "density_of_states_at_the_chemical_potential_per_eV_and_atom_of_the_conductor": 1.26, "the_bulk's_density_of_states": 1.26, "mean_of_the_two_faces'_work_functions_eV": 4.8, "adsorption_energy_eV_per_atom": -4.84}, "RPBE": {"lengths_scaled_by": 1.0092, "ballistic_conductance_along": {"[1-1-1]": {"in_quanta_of_2e2_over_h_per_nm_of_width": 15.0, "per_area_of_the_cross_section_per_fOhm_m2": 0.987, "the_bulk's_per_fOhm_m2": 1.69, "over_the_bulk's": 0.584, "over_the_bare_film's": 0.807, "quanta_with_the_chemical_potential_shifted_by_eV": {"-0.2": 15.6, "-0.1": 15.3, "+0.1": 14.4, "+0.2": 14.0}, "conductivity_over_the_bulk's_if_all_states_had_one_lifetime": 0.328}, "[001]": {"in_quanta_of_2e2_over_h_per_nm_of_width": 20.4, "per_area_of_the_cross_section_per_fOhm_m2": 1.34, "the_bulk's_per_fOhm_m2": 1.74, "over_the_bulk's": 0.767, "over_the_bare_film's": 0.875, "quanta_with_the_chemical_potential_shifted_by_eV": {"-0.2": 20.6, "-0.1": 20.3, "+0.1": 19.3, "+0.2": 18.4}, "conductivity_over_the_bulk's_if_all_states_had_one_lifetime": 0.582}}, "density_of_states_at_the_chemical_potential_per_eV_and_atom_of_the_conductor": 1.35, "the_bulk's_density_of_states": 1.33, "mean_of_the_two_faces'_work_functions_eV": 4.58, "adsorption_energy_eV_per_atom": -4.43}, "PBEsol+SOC": {"lengths_scaled_by": 0.992, "ballistic_conductance_along": {"[1-1-1]": {"in_quanta_of_2e2_over_h_per_nm_of_width": 15.1, "per_area_of_the_cross_section_per_fOhm_m2": 1.01, "the_bulk's_per_fOhm_m2": 1.81, "over_the_bulk's": 0.557, "over_the_bare_film's": 0.761, "quanta_with_the_chemical_potential_shifted_by_eV": {"-0.2": 15.4, "-0.1": 15.5, "+0.1": 15.0, "+0.2": 14.2}, "conductivity_over_the_bulk's_if_all_states_had_one_lifetime": 0.306}, "[001]": {"in_quanta_of_2e2_over_h_per_nm_of_width": 20.8, "per_area_of_the_cross_section_per_fOhm_m2": 1.39, "the_bulk's_per_fOhm_m2": 1.86, "over_the_bulk's": 0.744, "over_the_bare_film's": 0.823, "quanta_with_the_chemical_potential_shifted_by_eV": {"-0.2": 20.6, "-0.1": 21.0, "+0.1": 20.3, "+0.2": 18.7}, "conductivity_over_the_bulk's_if_all_states_had_one_lifetime": 0.55}}, "density_of_states_at_the_chemical_potential_per_eV_and_atom_of_the_conductor": 1.3, "the_bulk's_density_of_states": 1.3}}, "agreement_on_the_conductance_per_area": {"[1-1-1]": {"range_across_methods_as_percent_of_their_mean": 5, "it_is": "below the bulk's in every method"}, "[001]": {"range_across_methods_as_percent_of_their_mean": 5, "it_is": "below the bulk's in every method"}}, "inside_the_film": {"about": "In r²SCAN. The shares of the conductance along [1-1-1] weigh each state by its projections on the atoms' spheres, which favour d orbitals.", "layers": 5, "spacings_of_the_top_layers_in_the_bulk_and_here_A": [[2.34, 2.311], [2.34, 2.331], [2.34, 2.34]], "the_cover": {"atoms_per_nm2": 6.5, "height_over_the_conductor's_highest_atom_A": 1.07, "bonds_within_1.25_times_its_shortest_A": {"Ta": [2.02, 2.11, 2.11]}, "percent_of_the_conductance": 1.6}, "percent_of_the_conductance_by_layer_from_the_top": [["Ta2", 19.1], ["Ta2", 17.7], ["Ta2", 20.4], ["Ta2", 17.9], ["Ta2", 23.3]]}, "structure_in_r²SCAN": {"repeat_A": [[1.9103, 2.7016, 0.0], [-3.8206, 2.7016, 0.0]], "currents'_directions": {"[1-1-1]": [1.0, 0.0, 0.0], "[001]": [0.577, 0.816, 0.0]}, "atoms_A": [["Ta", 0.061, -0.04, 7.588], ["Ta", 1.028, 1.302, 9.813], ["Ta", 0.083, -0.056, 12.14], ["Ta", 1.016, 1.31, 14.493], ["Ta", -0.082, 0.061, 16.903], ["Ta", -0.883, 2.653, 7.582], ["Ta", 0.074, 4.003, 9.823], ["Ta", -0.873, 2.647, 12.176], ["Ta", 0.052, 4.019, 14.485], ["Ta", -1.02, 2.75, 16.698], ["O", 0.263, 1.843, 17.969]]}, "run_times": ["r²SCAN relaxation of a bulk crystal, in VASP, 2 runs (1 atoms): 11 to 31 s each on 16 vCPUs (AMD EPYC, Intel Xeon).", "r²SCAN bands of a bulk crystal, in VASP (1 atoms): 319 s on 16 vCPUs (Intel Xeon).", "PBEsol relaxation of a bulk crystal, in VASP, 2 runs (1 atoms): 5 to 12 s each on 16 vCPUs (AMD EPYC, Intel Xeon).", "PBEsol bands of a bulk crystal, in VASP (1 atoms): 77 s on 16 vCPUs (AMD EPYC).", "RPBE relaxation of a bulk crystal, in VASP, 2 runs (1 atoms): 8 to 14 s each on 16 vCPUs (AMD EPYC).", "RPBE bands of a bulk crystal, in VASP (1 atoms): 88 s on 16 vCPUs (AMD EPYC).", "PBEsol bands with spin–orbit coupling of a bulk crystal, in VASP (1 atoms): 309 s on 16 vCPUs (Intel Xeon).", "PBEsol relaxation of a film, in VASP, 9 runs (5 to 11 atoms): 88 to 1,877 s each on 16 vCPUs (AMD EPYC, Intel Xeon).", "r²SCAN relaxation of a film, in VASP, 2 runs (5 to 11 atoms): 324 to 797 s each on 16 vCPUs (AMD EPYC).", "r²SCAN single point of a film, in VASP, 5 runs (5 to 11 atoms): 133 to 1,280 s each on 16 vCPUs (AMD EPYC, Intel Xeon).", "r²SCAN bands of a film, in VASP, 2 runs (5 to 11 atoms): 869 to 2,585 s each on 16 vCPUs (AMD EPYC, Intel Xeon).", "r²SCAN single point of a bulk crystal, in VASP (1 atoms): 79 s on 16 vCPUs (AMD EPYC).", "PBEsol bands of a film, in VASP, 2 runs (5 to 11 atoms): 247 to 582 s each on 16 vCPUs (AMD EPYC).", "PBEsol single point of a bulk crystal, in VASP (1 atoms): 53 s on 16 vCPUs (AMD EPYC).", "RPBE bands of a film, in VASP, 2 runs (5 to 11 atoms): 304 to 982 s each on 16 vCPUs (AMD EPYC).", "RPBE single point of a bulk crystal, in VASP (1 atoms): 39 s on 16 vCPUs (AMD EPYC).", "PBEsol bands with spin–orbit coupling of a film, in VASP, 2 runs (5 to 11 atoms): 875 to 2,177 s each on 16 vCPUs (AMD EPYC).", "PBEsol relaxation of a film, in VASP, which ended unfinished (11 atoms): 2,084 s on 16 vCPUs (AMD EPYC).", "r²SCAN relaxation of a molecule, in VASP, 2 runs (2 atoms): 24 to 63 s each on 16 vCPUs (AMD EPYC).", "r²SCAN single point of a molecule, in VASP (2 atoms): 34 s on 16 vCPUs (AMD EPYC).", "PBEsol single point of a film, in VASP (5 atoms): 92 s on 16 vCPUs (AMD EPYC).", "PBEsol relaxation of a molecule, in VASP, 2 runs (2 atoms): 14 to 30 s each on 16 vCPUs (AMD EPYC).", "PBEsol single point of a molecule, in VASP (2 atoms): 14 s on 16 vCPUs (AMD EPYC).", "RPBE single point of a film, in VASP (5 atoms): 98 s on 16 vCPUs (AMD EPYC).", "RPBE relaxation of a molecule, in VASP, 2 runs (2 atoms): 17 to 28 s each on 16 vCPUs (AMD EPYC).", "RPBE single point of a molecule, in VASP (2 atoms): 13 s on 16 vCPUs (AMD EPYC)."]}